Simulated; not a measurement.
{"formula": "CoO2", "space_group": "C2/m", "property": "Bader charges", "method": {"name": "r²SCAN+U (U = 2.3 eV on Co), with Bader's analysis of the density", "program": "our DFT code", "known_error": "In our tests on over 100 crystals, our DFT code's and VASP's mean charges of an element differed by 0.01 e in the median, and by about 0.3 e at most, in perchlorates, where our DFT code's match a calculation with all the electrons."}, "notes": ["A Bader charge is not an oxidation state: in a salt it's usually smaller, and in an alloy it also counts how the atoms share the space.", "Our own script averages the atoms' charges, and gives any maximum of the density on a bond between two like atoms of a non-metal or metalloid to those atoms.", "Electrons between the atoms, as in an electride, count as an atom's unless the density has a maximum there.", "The remaining notes are on the crystal's structure and ground state.", "A crystal with this formula and space group has been made, but this one began from another, predicted structure, and needn't have the same arrangement of atoms.", "r²SCAN+U can choose the wrong magnetic order, or give one to a crystal that really has none."], "caution": "The crystal's structure or ground state is in some doubt; see the notes after the results.", "values": {"mean_charges_e": {"Co": 1.67, "O": -0.84}, "mean_basin_volumes_Å3": {"Co": 6.6, "O": 10.1}}, "structure": {"cell": {"a": 13.274, "b": 2.839, "c": 4.271, "beta": 91.08}, "sites": [["Co", "2a", 0, 0, 0], ["Co", "4i", 0.3417, 0, 0.4897], ["O", "4i", 0.1034, 0, 0.2897], ["O", "4i", 0.2244, 0, 0.7154], ["O", "4i", 0.4414, 0, 0.2081]], "relaxed_in": "r²SCAN+U (U = 2.3 eV on Co)", "starting_structure": "a guess, made by putting other elements into another crystal's structure, and relaxing or resizing it with learned potentials"}, "ground_state": {"method": "r²SCAN+U", "program": "our DFT code", "energy_above_hull_meV_per_atom": 151, "magnetic_order": "antiferromagnetic"}, "notes_on_the_results": {"notes": ["The remaining notes are on the crystal's structure and ground state.", "Another structure of this formula, one from our own calculations in space group Pnnm, lies 23 meV per atom below the crystal.", "The crystal comes out as a metal with its U, which suits insulators: a U favours moments, and an order of charges or orbitals that would open a gap can be missed."]}, "run_times": {"this_property": ["Our DFT code, r²SCAN+U single point with Bader charges (18 atoms, 640 k-points, spin-polarised): 46 s on 16 vCPUs (AMD EPYC)."]}}